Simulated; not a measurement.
{"formula": "Rb2TlVOF5", "space_group": "I4mm", "property": "magnetic ground state among collinear orders", "method": {"name": "r²SCAN+U (U = 1 eV on V)", "program": "dft", "known_error": "On oxides and halides with a U in our tests, it told rightly whether a magnet has a net moment or is an antiferromagnet in 158 of 184, missed measured ordered moments by 0.3 μB on average, and gave an order to 10 of 11 that really have none. Its competing phases and elements may have used any of our builds. Put on one zero, their energies agreed within 0.13 meV per atom in nine of ten, but about one magnetic run in fifty ended in another state."}, "notes": ["The moments are spins alone, and a site's is that within a sphere whose radius is about 0.4 of its atom's shortest bond.", "The values with spin–orbit coupling rest on a further run, with no atom moved and the spins started along c. All the others leave it out.", "In our tests on five chlorides and bromides, the gap in r²SCAN with a U was up to 1.5 eV too narrow. We have tested no fluoride, whose gap may be several eV too narrow.", "A U can give moments to a compound with one d electron that really has none, as it does the metal SrVO₃, and VO₂, whose ions really pair."], "caution": "Some of these results are doubtful; see the notes after them.", "structure": {"cell": {"a": 6.404, "c": 8.982}, "sites": [["Rb", "4b", 0, 0.5, 0], ["Tl", "2a", 0, 0, 0.2431], ["V", "2a", 0, 0, 0.7533], ["O", "2a", 0, 0, 0.9364], ["F", "2a", 0, 0, 0.5275], ["F", "8c", 0.2119, 0.2119, 0.726]], "relaxed_in": "r²SCAN+U (U = 1 eV on V)", "starting_structure": "a calculated one from the Alexandria database"}, "values": {"magnetic_order": "ferromagnetic", "kind_of_order_is_decided_in_this_method": false, "net_moment_μB_per_formula_unit": 1.0, "magnetisation_T": 0.063, "site_moments_μB": {"V": 0.75, "O": -0.1}, "with_spin_orbit": {"sizes_of_spin_moments_μB": {"V": 0.75}, "net_spin_moment_μB_per_formula_unit": 1.0}, "without_it_on_the_same_k_points": {"sizes_of_spin_moments_μB": {"V": 0.75}, "net_spin_moment_μB_per_formula_unit": 1.0}}, "ground_state": {"method": "r²SCAN+U", "program": "dft", "energy_above_hull_meV_per_atom": 29}, "notes_on_the_results": {"notes": ["The lowest orders that were compared lie within 1 meV per magnetic atom of each other, so in this method the crystal would order only below about 10 K, if at all, unless other pairs of spins couple more strongly.", "The magnetic order is undecided, since the lowest states are too close to rank with confidence. One of them has opposed spins and no net moment, and the values are for another.", "This is the lowest state found from five collinear starts. With the full k-points, and relaxed only where that promised a gain, the best other state, in which the share of V–V pairs that are opposed is half at 6.38 Å and half at 6.40 Å, lies within 0.1 meV per V of it. The gap depends on the order: in r²SCAN+U and on the same k-points, another state, with opposed spins and no net moment, has a gap that is 0.06 eV wider.", "The electrons with a U may settle in several states, and this is the lowest that a search found in this cell."]}}